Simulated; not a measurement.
{"formula": "Y3Ni6Ge2", "space_group": "Im-3m", "property": "electric field gradients and quadrupole couplings", "method": {"name": "r²SCAN", "program": "our DFT code", "known_error": "In our tests on 74 crystals, 83 quadrupole couplings of various elements lay typically 10% from the measured ones, and within 25% four times in five, though small ones can be far off."}, "notes": ["The gradients are for atoms at rest. Vzz is the tensor's principal value of largest size. A coupling is the size of eQVzz/h, for the isotope's tabulated quadrupole moment Q (Stone, IAEA, INDC(NDS)-0833, 2021).", "The gradient at Ni is less sure than the known error says. In our repeats of gradients over 0.3 × 10²¹ V/m² that passed our other checks, our DFT code's and VASP's sizes differed by over a quarter at 17 of 48 sites of Ni and 12 of 44 of Ir, against 4% of all others."], "caution": "Some of these results are doubtful; see the notes after them.", "values": {"sites": {"Y": {"Vzz_1e21_V_per_m2": 4.36, "asymmetry": 0.0}, "Ni": {"Vzz_1e21_V_per_m2": 2.38, "asymmetry": 0.03, "isotope": "61Ni", "quadrupole_coupling_size_MHz": 9.33, "highest_NQR_line_MHz": 4.66}, "Ge": {"Vzz_1e21_V_per_m2": -2.13, "asymmetry": 0.0, "Vzz_axis": "along ⟨111⟩", "isotope": "73Ge", "quadrupole_coupling_size_MHz": 10.1, "highest_NQR_line_MHz": 1.68}}}, "structure": {"cell": {"a": 8.81}, "sites": [["Y", "12e", 0.2882, 0, 0], ["Ni", "24h", 0, 0.3338, 0.3338], ["Ge", "8c", 0.25, 0.25, 0.25]], "relaxed_in": "r²SCAN", "starting_structure": "a calculated one from the Alexandria database"}, "ground_state": {"method": "r²SCAN", "program": "our DFT code", "energy_above_hull_meV_per_atom": 36, "magnetic_order": "none"}, "notes_on_the_results": {"notes": ["Among the atoms of Ge, Vzz lies along 4 different directions.", "By Löwdin's projections, Ge's p orbital along the axis of Vzz holds 1.19 electrons, and the two across it 1.08 each on average. These counts move charge from anions to cations, so they compare only between sites with like neighbours, and to about 0.03 electron. In our tests an imbalance of under 0.2 electron followed the gradient poorly.", "At Y and Ni, a coarser mesh of k-points may change the gradient by up to a quarter, or by 0.04 × 10²¹ V/m² where it is small."]}, "run_times": {"this_property": ["Our DFT code, r²SCAN single point with electric field gradients (22 atoms, 500 k-points): 12 s on 16 vCPUs (AMD EPYC).", "Our DFT code, r²SCAN single point with electric field gradients (22 atoms, 7×7×7 k-mesh): 42 s on 4 vCPUs (Intel Xeon).", "Our DFT code, r²SCAN single point (22 atoms, 7×7×7 k-mesh): 76 s on 4 vCPUs (Intel Xeon).", "Together these used 11 vCPU-minutes."]}}